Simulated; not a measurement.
{"title": "an adsorbed PtF₄ taking F from the terrace, and leaving as PtF₅, on Pt(111) with 1 F on the cell's terrace", "sort": "a metal adatom's uptake of a ligand, and its desorption", "process": "chemical etching, by neutral molecules or atoms in a vacuum, with no ions, light or solvent", "equation": "*PtF₄ + *F → PtF₅(g)", "notation": "A star marks an atom or group that is bound to the metal, and (g) one molecule in the gas. The adatom is written with every ligand that touches it, whether or not that also touches the terrace.", "surface": "Pt(111), with one Pt adatom as *PtF₄, and 1 further F on the terrace in each cell (0.9 per nm²). A learned potential relaxed 204 arrangements, and DFT 3 of the lowest that have just those ligands on the adatom, a further F near it and a whole terrace. The lowest that kept those ligands and the terrace in DFT began the search for paths. But the energies count from a form that r²SCAN+rVV10 puts about 0.24 eV lower. It came from a later check, which compared the minima that DFT had already met with any new ones that a learned potential proposed and DFT relaxed, with the further F at any distance. Another may be lower still.", "series": [{"series": "A metal's adatom takes a ligand from the terrace and desorbs (the element that it takes: F; the atoms of that element that it already has: 4; its other ligands, which are O atoms: 0; the atoms of that element on the cell's terrace: 1)", "what_changes": "the metal and its face", "here": "Pt on Pt(111)"}, {"series": "A metal's adatom takes a ligand from the terrace and desorbs (the metal and its face: Pt on Pt(111); the element that it takes: F; its other ligands, which are O atoms: 0; the atoms of that element on the cell's terrace: 1)", "what_changes": "the atoms of that element that it already has", "here": 4}, {"series": "A metal's adatom takes a ligand from the terrace and desorbs (the metal and its face: Pt on Pt(111); the element that it takes: F; the atoms of that element that it already has: 4; its other ligands, which are O atoms: 0)", "what_changes": "the atoms of that element on the cell's terrace", "here": 1}], "method": {"slab": "The slab was cut from the bulk crystal, with 4 atomic layers. The lowest 2 are held at the bulk's places. For this record DFT relaxed all but the 32 held atoms of the slab's 70 (Pt₆₅F₅), in a periodic cell of 11.10 by 11.10 Å at 120° (1.07 nm²) that is 25 Å high.", "dft": "Plane-wave PAW DFT, with a cutoff of 570 eV (around which the plane waves fade out), a 3×3 mesh of k-points centred on Γ, Gaussian smearing of 0.2 eV and a dipole correction. Each gas is one molecule in a box, at the same cutoff. Structures were converged on r²SCAN+rVV10's own forces, to 0.03 eV/Å unless a doubt says otherwise, by our optimiser, in which a learned potential only chooses the next point. Each energy is then a single point with a search for lower electronic states, magnetic ones included. The values in rev-vdW-DF2 and RPBE are such single points on r²SCAN+rVV10's structures, and not those methods' own minima or saddles. RPBE has no dispersion term, so can put a state that dispersion binds, as it does a large adsorbed molecule, far too high.", "search": "Paths were searched with the potential PET-MAD (PET-MAD-S 1.6, learned from r²SCAN without spin), with D3(BJ) added. From 2 choices of reacting atoms it relaxed 96 poses with the bonds half made, tried to climb from 4 of them to saddles, and drove the bonds from 10 other starts, and found 7 paths, repeats included. The choices were of these sorts: with F pulled along the terrace; with F pulled off the terrace. 2 of the lowest paths were then tried in DFT. The record gives the lowest, preferring those without side reactions. Each saddle has a negative curvature in DFT, and was followed down on both sides. A lower path, or another reaction altogether, may exist. Beside those counts, a second search from 20 new starts, with another learned potential, offered DFT two further paths. The path that is given came from it. A further search with the first potential set a terrace's F down all around the group, and pulled it in from 5 places where it came to rest. That gave no path, or none that looked clearly better, for DFT to follow. The path leaves out a move of over 1 Å on the terrace. So a learned potential tried 368 hops, turns and uptakes, in search of a whole route, with any minima that the terrace's symmetry or an exchange of like atoms relates taken as one. DFT sized 3 routes, by a few steps of relaxation at new minima, and across the proposed modes of new saddles.", "zero_point_terms": "They are harmonic, from the vibrations of 9 atoms at and around the reacting bonds, with all the others held.", "warnings": "The optimiser's points go through the program's interface for dynamics, which can warn of a trajectory's energy whenever the search jumps to an unrelated structure. A real change of electronic state at a given structure shows against its single point, and is then listed as a doubt."}, "known_errors": ["This sort of step hasn't been checked against measurements. In a related check of 14 measured bonds of H, O, Cl and I atoms to metals, r²SCAN+rVV10 overbound by a mean 12% (28% in the four with a halogen), where RPBE erred by 5%.", "In 25 such steps whose site and path were searched again, from other seeds and harder, the barrier moved by a mean 0.09 eV (16%). It fell by 0.1 to 0.2 eV in four, and rose by 0.1 to 0.5 eV in six. ", "Energies are electronic ones, extrapolated to no smearing, with no zero-point, thermal or entropy terms and no spin–orbit coupling. They hold for this slab and coverage, and the slab's size wasn't varied for this case.", "The adatom stands for one that a step edge, an ion or earlier etching has supplied, and the cost of making it isn't included. Real metals often etch through a thicker reacted layer, or as dimers and trimers, which weren't calculated."], "doubts": ["The leaving molecule has an open shell, for which semilocal DFT without spin–orbit coupling is less sure. That bears only on the energies to the gas.", "Some of these results are doubtful; see the notes after them."], "reacting_bonds": {"mechanism_searched": "The adatom binds one more F, which may also stay bound to the terrace. The path ends at the adsorbed PtF₅, if that has a minimum, and the desorption is then given only as an energy.", "bonds_to_form": ["Pt65–F70"], "bonds_free_to_break_or_stay": ["Pt53–F70", "Pt57–F70"]}, "outcome": "Three saddles were found on the path. The step's largest rise is from the surface before the step to the products apart. The barrier counts from before a move of 1.3 Å to the path's start, whose own saddle wasn't located. At the path's end the new ligand is on 1 terrace atom.", "values": [{"quantity": "barrier", "definition": "The energy of saddle 3 less that of the surface before the step. It's the path's largest rise from a minimum to a later saddle. The path itself starts 0.07 eV above the latter, and no saddle between those two was converged.", "eV": {"r²SCAN+rVV10": 1.09, "rev-vdW-DF2": 0.94, "RPBE": 0.94}, "agreement": "The slab's 2 methods with dispersion span 0.15 eV, or 14% of r²SCAN+rVV10's value.", "zero_point_term_to_add_eV": {"r²SCAN+rVV10": -0.02}}, {"quantity": "reverse barrier", "definition": "The energy of saddle 3 less that of the path's end. It's the largest such rise on the way back from the path's end, from a minimum that has the new bond, and before any clearly lower one that lacks it.", "eV": {"r²SCAN+rVV10": 0.61, "rev-vdW-DF2": 0.53, "RPBE": 0.59}, "agreement": "The slab's 2 methods with dispersion span 0.08 eV, or 13% of r²SCAN+rVV10's value.", "zero_point_term_to_add_eV": {"r²SCAN+rVV10": -0.03}}, {"quantity": "largest rise", "definition": "Each method's own largest rise from one state to a later one, between the reactants and the products, among the states that it calculated. In r²SCAN+rVV10 it's from the surface before the step to the products apart.", "eV": {"r²SCAN+rVV10": 4.57, "rev-vdW-DF2": 3.85, "RPBE": 2.41}, "agreement": "The slab's 2 methods with dispersion span 0.72 eV, or 16% of r²SCAN+rVV10's value.", "zero_point_term_to_add_eV": {"r²SCAN+rVV10": 0.0}}, {"quantity": "reaction energy", "definition": "The energy of the products apart less that of the surface before the step. It's negative where the step releases energy. The surface after was relaxed from this path's end, and may not be in its lowest form.", "eV": {"r²SCAN+rVV10": 4.57, "rev-vdW-DF2": 3.85, "RPBE": 2.41}, "agreement": "The slab's 2 methods with dispersion agree on the sign, and span 0.72 eV, or 16% of r²SCAN+rVV10's value. RPBE, without dispersion, has the same sign as r²SCAN+rVV10.", "zero_point_term_to_add_eV": {"r²SCAN+rVV10": 0.0}}, {"quantity": "reaction energy before anything leaves", "definition": "The energy of the path's end less that of the surface before the step. The path's end may not be the adsorbed product's lowest form.", "eV": {"r²SCAN+rVV10": 0.48, "rev-vdW-DF2": 0.42, "RPBE": 0.35}, "agreement": "The slab's 2 methods with dispersion agree on the sign, and span 0.06 eV, or 12% of r²SCAN+rVV10's value. RPBE, without dispersion, has the same sign as r²SCAN+rVV10.", "zero_point_term_to_add_eV": {"r²SCAN+rVV10": 0.01}}, {"quantity": "desorption energy of what leaves", "definition": "The energy of the products apart less that of the path's end. It includes the surface's relaxation afterwards, and no barrier to it was searched for. The path's end may not be the adsorbed product's lowest form.", "eV": {"r²SCAN+rVV10": 4.09, "rev-vdW-DF2": 3.43, "RPBE": 2.06}, "agreement": "The slab's 2 methods with dispersion agree on the sign, and span 0.66 eV, or 16% of r²SCAN+rVV10's value. RPBE, without dispersion, has the same sign as r²SCAN+rVV10.", "zero_point_term_to_add_eV": {"r²SCAN+rVV10": -0.01}}], "rate_constants": {"about": "log₁₀ of rates in s⁻¹ over one saddle at one site, by harmonic transition-state theory. Each takes its method's energies, and r²SCAN+rVV10's quantum vibrations of the atoms that the zero-point terms cover, with those under 50 cm⁻¹ raised to that. The spread is that of the methods with dispersion. It isn't the whole error, since tunnelling, other paths, anharmonic motion and the other atoms' entropy are left out. None is given where a barrier is too low for the theory, or from a molecule that the method binds by under 3kT. They haven't been checked against measurements, and aren't rates of growth or etching.", "tables": [{"of": "From the surface before the step over saddle 3. The products lie above this saddle, so the whole step can be far slower.", "rates": [{"celsius": 25, "log10_per_second": {"r²SCAN+rVV10": -5.9, "rev-vdW-DF2": -3.5, "RPBE": -3.4}, "spread_in_decades": 2.4}, {"celsius": 250, "log10_per_second": {"r²SCAN+rVV10": 1.9, "rev-vdW-DF2": 3.3, "RPBE": 3.3}, "spread_in_decades": 1.4}, {"celsius": 600, "log10_per_second": {"r²SCAN+rVV10": 6.1, "rev-vdW-DF2": 6.9, "RPBE": 6.9}, "spread_in_decades": 0.8}]}, {"of": "Backwards from the path's end over saddle 3.", "rates": [{"celsius": 25, "log10_per_second": {"r²SCAN+rVV10": 2.9, "rev-vdW-DF2": 4.2, "RPBE": 3.1}, "spread_in_decades": 1.3}, {"celsius": 250, "log10_per_second": {"r²SCAN+rVV10": 7.2, "rev-vdW-DF2": 8.0, "RPBE": 7.4}, "spread_in_decades": 0.8}, {"celsius": 600, "log10_per_second": {"r²SCAN+rVV10": 9.5, "rev-vdW-DF2": 10.0, "RPBE": 9.6}, "spread_in_decades": 0.5}]}]}, "notes": ["A separate search found no form of the adsorbed product that lies more than 0.05 eV below the path's end in r²SCAN+rVV10."], "states": {"about": "All of these are r²SCAN+rVV10's, unless a key names another method. An atom's number is its place in the cell, and a bonded neighbour is any atom within about 1.3 times the sum of the covalent radii, which at a saddle can be a mere contact. Energies count from the surface before the step, with any arriving gas far away. An imaginary wavenumber is from DFT's curvature along a direction that the optimiser's model gave, so its size is a lower limit. Atoms' moments are Hirshfeld's. Where a molecule has no bound empty level, its LUMO is a state of its box. A d band's centre is taken from 10 eV below the Fermi level to 5 eV above. The dipole is the whole cell's, and is positive where its positive end is on top.", "in_order": [{"state": "the surface before the step", "is": "a minimum", "energy_eV": 0.0, "lengths_Å": {"Pt65–F70": 4.37, "Pt53–F70": 3.42, "Pt57–F70": 1.94}, "bonded_neighbours_Å": {"Pt53": "F68 2.17, 9 Pt at 2.69 to 2.88", "Pt57": "F70 1.94, 9 Pt at 2.75 to 2.83", "Pt65": "F69 1.92, F67 1.92, F68 2.00, F66 2.00, Pt52 2.52", "F70": "Pt57 1.94"}, "bader_charges_e": {"Pt53": 0.19, "Pt57": 0.35, "Pt65": 1.37, "F70": -0.54}, "work_function_eV": 6.76, "d_band_centres_from_the_fermi_level_eV": {"Pt53": -2.61, "Pt57": -2.79, "Pt65": -2.25}, "dipole_e_Å": -0.55}, {"state": "the path's start", "is": "a minimum", "energy_eV": 0.07, "lengths_Å": {"Pt65–F70": 5.32, "Pt53–F70": 3.44, "Pt57–F70": 1.94}, "other_bonds_since_the_reactants": "Pt63–F67 and Pt64–F69 formed, and Pt53–F68 and Pt56–F66 parted"}, {"state": "saddle 1", "is": "a saddle", "energy_eV": 0.23, "lengths_Å": {"Pt65–F70": 4.28, "Pt53–F70": 2.81, "Pt57–F70": 2.05}, "angles_deg": {"Pt53–F70–Pt65": 66, "Pt57–F70–Pt65": 134}, "imaginary_wavenumber_per_cm": 62, "bonded_neighbours_Å": {"Pt53": "9 Pt at 2.73 to 2.92", "Pt57": "F70 2.05, 9 Pt at 2.67 to 2.92", "Pt65": "F68 1.92, F66 1.92, F67 2.00, F69 2.00, Pt52 2.53", "F70": "Pt57 2.05"}, "bader_charges_e": {"Pt53": 0.08, "Pt57": 0.24, "Pt65": 1.36, "F70": -0.57}, "work_function_eV": 6.65, "dipole_e_Å": -0.48, "other_bonds_since_the_reactants": "Pt63–F67 and Pt64–F69 formed, and Pt53–F68 and Pt56–F66 parted"}, {"state": "intermediate 1", "is": "a minimum", "energy_eV": 0.23, "lengths_Å": {"Pt65–F70": 4.18, "Pt53–F70": 2.77, "Pt57–F70": 2.12}, "other_bonds_since_the_reactants": "Pt56–F70, Pt63–F67 and Pt64–F69 formed, and Pt53–F68 and Pt56–F66 parted"}, {"state": "saddle 2", "is": "a saddle", "energy_eV": 0.29, "lengths_Å": {"Pt65–F70": 3.94, "Pt53–F70": 2.95, "Pt57–F70": 2.52}, "angles_deg": {"Pt53–F70–Pt65": 74, "Pt57–F70–Pt65": 135}, "imaginary_wavenumber_per_cm": 82, "bonded_neighbours_Å": {"Pt53": "9 Pt at 2.71 to 2.90", "Pt57": "9 Pt at 2.71 to 2.86", "Pt65": "F68 1.92, F66 1.96, F69 1.98, F67 1.99, Pt52 2.55", "F70": "Pt56 2.01"}, "bader_charges_e": {"Pt53": 0.06, "Pt57": 0.08, "Pt65": 1.34, "F70": -0.56}, "work_function_eV": 6.62, "dipole_e_Å": -0.46, "other_bonds_since_the_reactants": "Pt56–F70, Pt63–F67 and Pt64–F69 formed, and Pt53–F68 and Pt56–F66 parted"}, {"state": "intermediate 2", "is": "a minimum", "energy_eV": 0.2, "lengths_Å": {"Pt65–F70": 3.67, "Pt53–F70": 3.5, "Pt57–F70": 3.2}, "other_bonds_since_the_reactants": "Pt51–F66, Pt56–F70 and Pt63–F67 formed, and Pt53–F68 and Pt56–F66 parted"}, {"state": "saddle 3", "is": "a saddle", "energy_eV": 1.09, "lengths_Å": {"Pt65–F70": 2.4, "Pt53–F70": 3.43, "Pt57–F70": 3.87}, "angles_deg": {"Pt53–F70–Pt65": 81, "Pt57–F70–Pt65": 125}, "imaginary_wavenumber_per_cm": 170, "bonded_neighbours_Å": {"Pt53": "9 Pt at 2.74 to 2.82", "Pt57": "9 Pt at 2.73 to 2.80", "Pt65": "F66 1.92, F68 1.93, F69 1.97, F67 2.00, Pt52 2.52", "F70": "Pt56 2.01"}, "bader_charges_e": {"Pt53": 0.06, "Pt57": -0.02, "Pt65": 1.55, "F70": -0.56}, "work_function_eV": 7.14, "dipole_e_Å": -0.77, "other_bonds_since_the_reactants": "Pt56–F70, Pt63–F67 and Pt64–F69 formed, and Pt53–F68 and Pt56–F66 parted"}, {"state": "the path's end", "is": "a minimum", "energy_eV": 0.48, "lengths_Å": {"Pt65–F70": 2.0, "Pt53–F70": 3.53, "Pt57–F70": 3.86}, "bonded_neighbours_Å": {"Pt53": "F68 2.16, 9 Pt at 2.70 to 2.87", "Pt57": "9 Pt at 2.73 to 2.80", "Pt65": "F69 1.92, F67 1.92, F66 1.94, F70 2.00, F68 2.00, Pt52 2.52", "F70": "Pt65 2.00, Pt56 2.15"}, "bader_charges_e": {"Pt53": 0.19, "Pt57": -0.02, "Pt65": 1.72, "F70": -0.56}, "work_function_eV": 7.53, "dipole_e_Å": -1.0, "other_bonds_since_the_reactants": "Pt56–F70 formed, and Pt56–F66 parted"}, {"state": "the surface after the step", "is": "a minimum", "bonded_neighbours_Å": {"Pt53": "9 Pt at 2.77 to 2.79", "Pt57": "9 Pt at 2.77 to 2.79"}, "bader_charges_e": {"Pt53": -0.05, "Pt57": -0.05}, "work_function_eV": 5.82, "dipole_e_Å": 0.0}, {"state": "the leaving gas", "is": "a molecule of PtF₅", "lengths_Å": {"Pt65–F70": 1.87}, "bonded_neighbours_Å": {"Pt65": "F66 1.85, F68 1.87, F67 1.87, F70 1.87, F69 1.87", "F70": "Pt65 1.87"}, "bader_charges_e": {"Pt65": 2.24, "F70": -0.47}, "moments_muB": {"molecule": 1.0, "Pt65": 0.5, "F67": 0.13, "F68": 0.13, "F69": 0.13}, "homo_lumo_gap_eV": {"r²SCAN+rVV10": 0.79}}]}, "structures": {"about": "Positions in Å of the reacting groups and the atoms that hold them, with the vacuum along +z. The minima and saddles are r²SCAN+rVV10's. The slab is periodic in its plane, so two bonded atoms may be printed a cell apart.", "the path's start": "Pt52 1.39 4.00 12.69; Pt53 2.75 6.41 12.79; Pt56 4.16 3.97 12.79; Pt57 5.54 6.39 12.86; Pt63 -0.01 1.51 12.80; Pt64 -1.47 4.04 12.80; Pt65 0.95 3.74 15.16; F66 2.78 3.21 15.37; F67 0.36 1.84 14.93; F68 1.43 5.58 15.38; F69 -0.98 4.20 14.93; F70 5.54 6.40 14.80", "saddle 1": "Pt52 1.45 3.96 12.70; Pt53 2.77 6.40 12.75; Pt56 4.24 3.89 12.78; Pt57 5.69 6.38 12.82; Pt63 0.05 1.46 12.81; Pt64 -1.37 3.98 12.80; Pt65 1.00 3.67 15.17; F66 2.80 3.02 15.37; F67 0.33 1.81 14.93; F68 1.58 5.49 15.40; F69 -0.90 4.25 14.94; F70 4.81 5.51 14.45", "saddle 2": "Pt52 1.45 3.97 12.70; Pt53 2.79 6.39 12.76; Pt56 4.27 3.90 12.81; Pt57 5.65 6.37 12.78; Pt63 0.01 1.42 12.77; Pt64 -1.37 3.97 12.81; Pt65 1.00 3.42 15.14; F66 2.68 2.42 15.13; F67 0.09 1.66 14.90; F68 1.81 5.13 15.46; F69 -0.78 4.27 15.02; F70 4.61 4.89 14.53", "saddle 3": "Pt52 1.32 4.06 12.69; Pt53 2.76 6.47 12.80; Pt56 4.17 4.06 12.84; Pt57 5.55 6.46 12.82; Pt63 0.02 1.58 12.83; Pt64 -1.44 4.09 12.80; Pt65 1.22 3.87 15.20; F66 2.14 3.45 16.83; F67 0.66 1.96 14.98; F68 1.66 5.74 15.33; F69 -0.70 4.21 14.89; F70 3.57 3.76 14.73", "the path's end": "Pt52 1.46 4.05 12.69; Pt53 2.88 6.50 12.82; Pt56 4.30 4.05 12.82; Pt57 5.67 6.48 12.81; Pt63 0.07 1.64 12.80; Pt64 -1.32 4.05 12.80; Pt65 1.89 4.29 15.15; F66 2.23 4.48 17.05; F67 1.42 2.43 15.30; F68 2.44 6.20 14.91; F69 0.05 4.80 15.31; F70 3.83 3.82 14.91"}, "notes_on_the_results": {"doubts": ["The program warned of the electronic state or energy of the surface before the step (unconfirmed nonmagnetic state).", "The program warned of the electronic state or energy of the path's start (unconfirmed nonmagnetic state).", "The program warned of the electronic state or energy of saddle 1 (unconfirmed nonmagnetic state).", "The program warned of the electronic state or energy of intermediate 1 (unconfirmed nonmagnetic state).", "The program warned of the electronic state or energy of saddle 2 (unconfirmed nonmagnetic state).", "The program warned of the electronic state or energy of intermediate 2 (unconfirmed nonmagnetic state).", "The program warned of the electronic state or energy of saddle 3 (unconfirmed nonmagnetic state).", "The program warned of the electronic state or energy of the path's end (unconfirmed nonmagnetic state).", "The program warned of the electronic state or energy of the surface after the step (unconfirmed nonmagnetic state)."]}, "run_times": ["search for an adatom's site with the learned potential PET-MAD and D3(BJ), 2 runs (70 atoms): 733 to 793 s each on 16 vCPUs (AMD EPYC).", "r²SCAN+rVV10 relaxation, with the learned potential PET-MAD choosing the steps, 8 runs (64 to 70 atoms): 152 to 570 s each on 16 vCPUs (AMD EPYC, AMD EPYC 9755, Intel Xeon).", "r²SCAN+rVV10 single point, with a search for lower electronic states, 15 runs (64 to 70 atoms): 1,372 to 5,090 s each on 16 vCPUs (AMD EPYC, AMD EPYC 9755, Intel Xeon).", "r²SCAN+rVV10 relaxations of a molecule in the DFT code, from several shapes and spins (6 atoms): 967 s on 8 vCPUs (AMD EPYC).", "search for the step's paths with the learned potential PET-MAD and D3(BJ) (70 atoms): 760 s on 16 vCPUs (AMD EPYC).", "starts for a second search with the learned potential PET-MAD and D3(BJ) (70 atoms): 471 s on 8 vCPUs (AMD EPYC).", "searches for saddles and their ends with a learned potential, and not DFT, 8 runs (70 atoms): 20 to 99 s each on one shared H100.", "single points on a second search's paths with the learned potential PET-MAD and D3(BJ) (70 atoms): 72 s on 4 vCPUs (AMD EPYC).", "r²SCAN+rVV10 search for saddles and their ends in the DFT code, with the learned potential PET-MAD choosing the steps (70 atoms): 5,498 s on 16 vCPUs (AMD EPYC).", "r²SCAN+rVV10 relaxation of a molecule in the DFT code, with the learned potential PET-MAD choosing the steps, 2 runs (6 atoms): 41 to 87 s each on 8 vCPUs (AMD EPYC, Intel Xeon).", "r²SCAN+rVV10 single point of a molecule in the DFT code, with a search for lower electronic states, 2 runs (6 atoms): 27 to 31 s each on 8 vCPUs (AMD EPYC).", "rev-vdW-DF2 single point of a molecule in the DFT code, with a search for lower electronic states (6 atoms): 40 s on 8 vCPUs (Intel Xeon).", "RPBE single point of a molecule in the DFT code, with a search for lower electronic states (6 atoms): 24 s on 8 vCPUs (AMD EPYC).", "rev-vdW-DF2 single point, with a search for lower electronic states, 2 runs (70 atoms): 829 to 1,079 s each on 16 vCPUs (AMD EPYC 9755, Intel Xeon Platinum 8488C).", "RPBE single point, with a search for lower electronic states, 2 runs (70 atoms): 687 to 904 s each on 16 vCPUs (AMD EPYC 9755, Intel Xeon 6975P-C).", "rev-vdW-DF2 single points on 5 structures in the DFT code, with a search for lower electronic states (70 atoms): 3,824 s on 16 vCPUs (AMD EPYC 9755).", "RPBE single points on 5 structures in the DFT code, with a search for lower electronic states (70 atoms): 4,117 s on 16 vCPUs (AMD EPYC 9755).", "r²SCAN+rVV10 force constants by finite differences in the DFT code, 6 runs (64 to 70 atoms): 1,330 to 3,711 s each on 16 vCPUs (AMD EPYC, AMD EPYC 9755, Intel Xeon).", "r²SCAN+rVV10 force constants by finite differences in the DFT code (6 atoms): 496 s on 8 vCPUs (Intel Xeon).", "search for paths from an adatom's other sides with the learned potential PET-MAD and D3(BJ) (70 atoms): 832 s on 16 vCPUs (Intel Xeon).", "relaxations with a learned potential, and not DFT (70 atoms): 1 s on one shared H100.", "r²SCAN+rVV10 rough relaxation of a proposed saddle across its mode in the DFT code, with the learned potential PET-MAD choosing the steps, 3 runs (70 atoms): 204 to 286 s each on 16 vCPUs (AMD EPYC 9755)."]}